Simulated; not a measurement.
{"formula": "CsTmS2", "space_group": "R-3m", "property": "point defect", "of": {"defect": "Tm vacancy"}, "method": {"name": "HSE06 supercell at one k-point, with the atoms held where r²SCAN+rVV10 left them after a search in PBEsol, and corrected for its size", "program": "VASP 6.6.1, with our DFT code for the band gap and the permittivities, and pydefect 0.10.1 for the correction", "known_error": "This sort of defect wasn't checked systematically, but donors' levels deeper than 0.1 eV were 0.3 eV from measured ones on average, and anion vacancies' 0.5 eV; it binds localised holes less deeply than our study in r²SCAN, by up to 2 eV in the widest gaps."}, "notes": ["Charges from +3 to −3 were calculated, in a supercell of 48 atoms whose images lie 11.5 Å apart. There, at one mean-value k-point, away from Γ, VASP relaxed 45 defect structures with PBEsol, and then, with r²SCAN+rVV10, the best at each charge that the defect held. A relaxation stops, often at its first step in the second functional, once it is predicted to gain under 4 meV more in the first or 8 meV in the second, and that gain is counted. One that runs out of steps may have up to 50 meV left. The size correction (after Kumagai and Oba) uses a static permittivity of 8.8 to 12.7 by axis.", "The remaining notes are on the crystal's structure and ground state.", "Tm is calculated as trivalent, with its 4f electrons held in the core, so their moment and levels are left out. Its PAW file is pslibrary's, regenerated with an added f projector that was set by agreement with VASP.", "Tm's empty 4f level may really lie below the conduction band, and narrow the gap.", "The gap in r²SCAN+rVV10 is usually too narrow, unless a real 4f level lies inside it."], "caution": "Some of these results are doubtful; see the notes after them.", "structure": {"cell": {"a": 3.995, "c": 23.999}, "sites": [["Cs", "3a", 0, 0, 0], ["Tm", "3b", 0, 0, 0.5], ["S", "6c", 0, 0, 0.2269]], "relaxed_in": "r²SCAN+rVV10", "starting_structure": "a calculated one from the Materials Project"}, "values": {"stable_charges": null, "transition_levels": null}, "ground_state": {"method": "r²SCAN+rVV10", "program": "our DFT code", "energy_above_hull_meV_per_atom": 0, "magnetic_order_without_4f_moments": "none"}, "notes_on_the_results": {"notes": ["VASP then ran HSE06 on eight of the defect's structures and on the perfect cell, with the atoms held. Those are the states that were stable in r²SCAN or might become so, and the hybrid hasn't tested any other charge. The valence-band top is the perfect cell's highest level, moved by r²SCAN's step from its k-point to the true top, and the gap of 3.0 eV is HSE06's by our DFT code. The 4f electrons of Tm are held in the core, so any band edge, level or trapping that they would bring is left out.", "Its levels in HSE06 aren't settled, since not every run finished soundly.", "Counting from the valence-band top, the study from r²SCAN+rVV10's energies, in the same gap, has (+3/+1) at 0.42 eV; (+1/−2) unsettled at 1.14 eV; (−2/−3) at 1.56 eV. That study's energy at a charge of −2 isn't plain r²SCAN's, whose self-interaction tends to spread a carrier. The trapped hole's energy is taken from its orbital, as calculated in the same structure without that carrier.", "These further numbers aren't settled. By HSE06's own states, at +3, +2, +1, 0, −1, −2 and −3, (+3/+1) lies 0.47 eV above the valence-band top, the metastable (−2/−3) lies 1.14 eV above the valence-band top, (+1/−1) lies 1.23 eV above the valence-band top and (−1/−3) lies 1.45 eV above the valence-band top.", "Another form of this crystal is 2 meV per atom lower, so this one may be unstable to a distortion that this supercell can't hold."]}, "run_times": {"this_property": ["Our DFT code, r²SCAN single point, 2 runs (4 atoms): 5 s (100 k-points) and 6 s (392 k-points) on 4 vCPUs (AMD EPYC).", "Our DFT code, r²SCAN single point with band energies, 3 runs (4 atoms): from 6 s (100 k-points, bands at 13 k-points) to 7 s (100 k-points, bands at 60 k-points) on 4 vCPUs (AMD EPYC), summing to 19 s.", "Our DFT code, HSE06 single point with band energies (4 atoms, 100 k-points, bands at 1 k-point): 16 s on 16 vCPUs (AMD EPYC).", "Our DFT code, r²SCAN DFPT Γ-point phonons, permittivity and Born charges with their ground state (4 atoms, 100 k-points, 240-point k-mesh for the field's response in a reduced basis, 1,600-point k-mesh for the sum of the electric susceptibility): 3.3 min on 4 vCPUs (AMD EPYC).", "pydefect, finite-size charge corrections, 59 runs: 2 to 3 s each on 4 vCPUs, summing to 2.2 min.", "Its runs, timed or not, include those on the perfect crystal, and the semilocal search for the defect's structures."]}}